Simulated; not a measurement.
{"formula": "Ba2CaB6O12", "space_group": "R-3", "property": "Bader charges", "method": {"name": "r²SCAN, with Bader's analysis of the density", "program": "our DFT code", "known_error": "In our tests on over 100 crystals, our DFT code's and VASP's mean charges of an element differed by 0.01 e in the median, and by about 0.3 e at most, in perchlorates, where our DFT code's match a calculation with all the electrons."}, "notes": ["Sites are numbered by element in the order of the structure's list, and are given only where an element's atoms differ by 0.05 e or more.", "A Bader charge is not an oxidation state: in a salt it's usually smaller, and in an alloy it also counts how the atoms share the space.", "Our own script averages the atoms' charges, and gives any maximum of the density on a bond between two like atoms of a non-metal or metalloid to those atoms.", "The remaining notes are on the crystal's structure and ground state.", "The gap in r²SCAN is typically 20 to 30% too narrow, by our tests."], "structure": {"cell": {"a": 7.174, "c": 17.607}, "sites": [["Ba", "6c", 0, 0, 0.2084], ["Ca", "3a", 0, 0, 0], ["B", "18f", 0.0463, 0.218, 0.5839], ["O", "18f", 0.0008, 0.2499, 0.9131], ["O", "18f", 0.0443, 0.2104, 0.4142]], "relaxed_in": "r²SCAN", "starting_structure": "a measured one from the Crystallography Open Database"}, "values": {"mean_charges_e": {"Ba": 1.69, "Ca": 1.65, "B": 2.41, "O": -1.62}, "charges_of_unlike_sites_e": {"O1": -1.59, "O2": -1.65}, "mean_basin_volumes_Å3": {"Ba": 24.6, "Ca": 11.8, "B": 1.6, "O": 15.9}}, "ground_state": {"method": "r²SCAN", "program": "our DFT code", "energy_above_hull_meV_per_atom": 0, "magnetic_order": "none"}, "run_times": {"this_property": ["Our DFT code, r²SCAN single point with Bader charges (21 atoms, 162 k-points): 8 s on 16 vCPUs (AMD EPYC)."]}}